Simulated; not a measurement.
{"formula": "Sr4PBr5", "space_group": "C2/m", "property": "lattice thermal conductivity", "of": {"temperature_K": 300}, "method": {"name": "the phonons' Boltzmann equation with three-phonon, four-phonon and isotope scattering, and wave-like tunnelling between branches, on forces from r²SCAN+rVV10", "program": "The DFT code, phono3py 4.13 and FourPhonon 1.3, with our own scripts for the force constants", "known_error": "In our test of r²SCAN near 300 K on 44 crystals that are bonded in three dimensions, it lay typically 13% above single crystals' measured values and 50% above polycrystals', and one in ten was off by a factor of 2."}, "notes": ["The crystal is taken as perfectly ordered, and any mixing of its elements on one kind of site, as in a solid solution, would usually lower the conductivity, and greatly if their masses differ widely.", "The conductivity is a mean over directions, for the perfect lattice as it is at 0 K, whether or not that survives to this temperature.", "The force constants were fitted to the forces in 142 randomly displaced supercells, with Born charges found by perturbation theory with r²SCAN.", "The strongest bonds set the cubic forces' share, which says little of a loosely held atom.", "The carriers' medians are weighted by the heat that each mode carries, and that of the free path needn't be the product of the other two. These medians follow whichever modes still carry the heat, so more scattering can raise them.", "The carriers' speed along a direction is only its part that way, and the figures that name no direction are of the mean.", "Branches are counted from the lowest at each wavevector.", "The phonons' mesh has 918 wavevectors, and a listed mode's share of the heat is that of all its equivalent wavevectors together. The modes nearest Γ also stand for the longer waves that the mesh misses, so their shares, and those of the lowest frequencies, depend on the mesh. The four-phonon rates are sampled at random, so the lifetime and share of a mode that is scattered mostly that way can be far off.", "Tunnelling between branches is in the conductivity, and is left out of the shares of the heat and of the medians.", "An element's sites are numbered in the order in which the structure lists them.", "Wavevectors q are in the reciprocal axes of the conventional cell.", "The remaining notes are on the crystal's structure and ground state.", "The gap of a halide in r²SCAN+rVV10 is typically 25 to 35% too narrow, by our tests."], "structure": {"cell": {"a": 19.158, "b": 4.462, "c": 8.559, "beta": 108.11}, "sites": [["Sr", "4i", 0.1653, 0, 0.1195], ["Sr", "4i", 0.4973, 0, 0.7603], ["P", "2a", 0, 0, 0], ["Br", "2c", 0, 0, 0.5], ["Br", "4i", 0.3316, 0, 0.136], ["Br", "4i", 0.329, 0, 0.6382]], "relaxed_in": "r²SCAN+rVV10", "starting_structure": "a calculated one from the Open Quantum Materials Database"}, "values": {"conductivity_W_per_m_K": 1.2, "conductivity_by_axis_W_per_m_K": {"a": 1.0, "b": 1.8, "c": 0.75}, "principal_conductivities_W_per_m_K": [0.67, 1.1, 1.8], "isotopically_pure_conductivity_W_per_m_K": 1.2, "conductivity_in_100_nm_grains_W_per_m_K": 0.97, "conductivity_by_axis_within_one_100_nm_grain_W_per_m_K": {"a": 0.85, "b": 1.5, "c": 0.64}, "frequency_below_which_heat_is_carried_in_100_nm_grains_cm-1": {"50%": 50, "90%": 124}, "percent_of_heat_by_the_lowest_three_branches_in_100_nm_grains": 39, "lattice_thermal_diffusivity_mm2_per_s": 1.0, "isochoric_heat_capacity_MJ_per_m3_K": 1.16, "heat_carriers": {"median_free_path_nm": 9.6, "median_speed_km_per_s": 1.4, "median_lifetime_ps": 7.1, "percent_of_heat_capacity_that_carries_half_the_heat": 3.4}, "heat_carriers_along_the_best_direction": {"median_speed_km_per_s": 1.2, "median_lifetime_ps": 7.1, "percent_of_heat_capacity_that_carries_half_the_heat": 2.6}, "heat_carriers_along_the_worst_direction": {"median_speed_km_per_s": 0.92, "median_lifetime_ps": 6.9, "percent_of_heat_capacity_that_carries_half_the_heat": 1.1}, "frequency_below_which_heat_is_carried_cm-1": {"50%": 41, "90%": 109}, "percent_of_heat_by_frequency_cm-1": {"0 to 20": 24, "20 to 40": 25, "40 to 60": 18, "60 to 80": 14, "80 to 100": 6, "100 to 120": 4, "120 to 140": 2, "140 to 160": 2, "160 to 180": 1, "over 180": 4}, "percent_of_heat_by_branch": {"1": 18, "2": 17, "3": 14, "4": 5, "5": 8, "6": 9, "7 to 30": 30}, "modes_that_carry_the_most_heat": [{"branch": 1, "at": "q = (0, 1/17, 0)", "equivalent_wavevectors": 2, "frequency_cm-1": 8, "speed_km_per_s": 1.8, "lifetime_ps": 250, "percent_of_heat": 3.1}, {"branch": 2, "at": "q = (1/3, 0, 0)", "equivalent_wavevectors": 2, "frequency_cm-1": 11, "speed_km_per_s": 1.7, "lifetime_ps": 130, "percent_of_heat": 2.0}, {"branch": 2, "at": "q = (0, 1/17, 1/9)", "equivalent_wavevectors": 4, "frequency_cm-1": 11, "speed_km_per_s": 1.6, "lifetime_ps": 83, "percent_of_heat": 1.6}, {"branch": 1, "at": "q = (0, 1/17, 1/9)", "equivalent_wavevectors": 4, "frequency_cm-1": 9, "speed_km_per_s": 1.6, "lifetime_ps": 90, "percent_of_heat": 1.5}, {"branch": 1, "at": "q = (0, 0, 1/9)", "equivalent_wavevectors": 2, "frequency_cm-1": 6, "speed_km_per_s": 1.8, "lifetime_ps": 110, "percent_of_heat": 1.4}, {"branch": 2, "at": "q = (1/3, 1/17, 0)", "equivalent_wavevectors": 4, "frequency_cm-1": 17, "speed_km_per_s": 2.4, "lifetime_ps": 26, "percent_of_heat": 1.2}, {"branch": 3, "at": "q = (0, 1/17, 0)", "equivalent_wavevectors": 2, "frequency_cm-1": 16, "speed_km_per_s": 3.4, "lifetime_ps": 25, "percent_of_heat": 1.1}, {"branch": 3, "at": "q = (0, 1/17, 1/9)", "equivalent_wavevectors": 4, "frequency_cm-1": 20, "speed_km_per_s": 2.9, "lifetime_ps": 18, "percent_of_heat": 1.1}], "heat_capacity_weighted_anharmonic_linewidth_percent_of_frequency": 2.5, "cubic_forces_at_classical_thermal_displacements_percent_of_harmonic": 24, "four_phonon_percent_of_heat_carrying_phonons_scattering": 19, "tunnelling_percent_of_conductivity": 9}, "ground_state": {"method": "r²SCAN+rVV10", "program": "dft", "energy_above_hull_meV_per_atom": 19, "magnetic_order": "none"}, "notes_on_the_results": {"notes": ["The direction of the lowest principal value lies 9° from the normal to a and b.", "The conductivity would be 31% higher without four-phonon scattering, and 2% lower in the relaxation-time approximation.", "Our own correction for the longest sound waves, which phono3py's mesh samples poorly, gives 8% of the conductivity.", "The grains' walls are taken to scatter every phonon. The conductivity in grains includes 0.11 W/(m K) of tunnelling, which was calculated again with the walls' scattering added to the modes' widths. The values by axis within one grain include tunnelling.", "Tunnelling isn't calculated again for the mean values without four-phonon scattering and with one isotope of each element, but is held at 0.11 W/(m K).", "By the fitted force constants, the lowest optical mode at Γ is 28 cm⁻¹, with 62% of its kinetic energy on Br (40% on Br3 and 23% on Br2) and 38% on Sr (27% on Sr1 and 10% on Sr2); and the lowest mode of the waves that double the cell, at q = (1, 0, 1/2), is 15 cm⁻¹, with 72% of its kinetic energy on Br (28% on Br3 and 25% on Br2) and 28% on Sr (20% on Sr1). Under 40 cm⁻¹ the fit can be off by tens of cm⁻¹, and can hide a weak instability. A mode can be low because its atoms are heavy, so these shares needn't show which atom is held most loosely.", "A separate calculation of its harmonic spectrum, by frozen waves, found no imaginary mode at its own wavevectors."]}, "run_times": {"this_property": ["Drawing of randomly displaced supercells: 1 s on 4 vCPUs (AMD EPYC).", "r²SCAN+rVV10 single point, 46 runs: from 12 s (30 atoms, 2 k-points) to 25 s (40 atoms, 2 k-points) on 4 vCPUs, summing to 14 min.", "r²SCAN+rVV10 single point, 100 runs: from 5 s (50 atoms, 2 k-points) to 39 s (40 atoms, 6 k-points) on 16 vCPUs (Intel Xeon), summing to 20 min.", "r²SCAN DFPT permittivity and Born charges with their ground state (10 atoms, 48 k-points, further k-points of its own for the field's response): 27 s on 16 vCPUs (Intel Xeon).", "phono3py and FourPhonon, phonon Boltzmann transport with three-phonon scattering and randomly sampled four-phonon processes, after a fit of force constants to given forces (10 atoms, 918 three-phonon q-points): 4.6 min on 16 vCPUs (AMD EPYC).", "Together these used 7.5 vCPU-hours."]}}